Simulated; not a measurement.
{"formula": "C20H18Br4Cl2I2N2O2", "space_group": "P-1", "property": "Bader charges", "method": {"name": "r²SCAN+rVV10, with Bader's analysis of the density", "program": "our DFT code", "known_error": "In our tests on over 100 crystals, our DFT code's and VASP's mean charges of an element differed by 0.01 e in the median, and by about 0.3 e at most, in perchlorates, where our DFT code's match a calculation with all the electrons."}, "notes": ["Sites are numbered by element in the order of the structure's list, and are given only where an element's atoms differ by 0.05 e or more.", "A Bader charge is not an oxidation state: in a salt it's usually smaller, and in an alloy it also counts how the atoms share the space.", "Our own script averages the atoms' charges, and gives any maximum of the density on a bond between two like atoms of a non-metal or metalloid to those atoms.", "The values leave out spin–orbit coupling.", "The remaining notes are on the crystal's structure and ground state.", "With spin–orbit coupling a gap in r²SCAN+rVV10 is usually too narrow, so it needn't be nearer the real one than the gap without."], "caution": "The crystal's structure or ground state is in some doubt; see the notes after the results.", "structure": {"cell": {"a": 8.352, "b": 8.985, "c": 9.19, "alpha": 107.67, "beta": 93.3, "gamma": 95.72}, "sites": [["C", "2i", 0.0397, 0.3874, 0.2902], ["C", "2i", 0.1077, 0.8787, 0.7828], ["C", "2i", 0.1313, 0.203, 0.3997], ["C", "2i", 0.164, 0.5, 0.3721], ["C", "2i", 0.2405, 0.9011, 0.6832], ["C", "2i", 0.2607, 0.3108, 0.4792], ["C", "2i", 0.2762, 0.4623, 0.4681], ["C", "2i", 0.3385, 0.4221, 0.9586], ["C", "2i", 0.3936, 0.556, 0.9036], ["C", "2i", 0.4402, 0.3641, 0.0405], ["H", "2i", 0.0514, 0.5913, 0.7869], ["H", "2i", 0.052, 0.9862, 0.829], ["H", "2i", 0.1146, 0.0829, 0.402], ["H", "2i", 0.1523, 0.8403, 0.8777], ["H", "2i", 0.1749, 0.6154, 0.3562], ["H", "2i", 0.1951, 0.9313, 0.5833], ["H", "2i", 0.2997, 0.7951, 0.6443], ["H", "2i", 0.3319, 0.9963, 0.7503], ["H", "2i", 0.3751, 0.5482, 0.5328], ["O", "2i", 0.3113, 0.5911, 0.808], ["N", "2i", 0.0251, 0.2431, 0.3065], ["I", "2i", 0.2728, 0.8406, 0.2043], ["Br", "2i", 0.1228, 0.3311, 0.8938], ["Br", "2i", 0.383, 0.1846, 0.1001], ["Cl", "2i", 0.4054, 0.2509, 0.5822]], "relaxed_in": "r²SCAN+rVV10", "starting_structure": "a measured one from the Crystallography Open Database"}, "values": {"mean_charges_e": {"C": 0.24, "H": 0.1, "O": -1.17, "N": -1.33, "I": -0.6, "Br": 0.01, "Cl": -0.17}, "charges_of_unlike_sites_e": {"C1": 0.46, "C2": 0.28, "C3": 0.52, "C4": 0.02, "C5": -0.01, "C6": 0.12, "C7": 0.03, "C8": -0.06, "C9": 1.09, "C10": -0.06, "H1": 0.18, "H2": 0.07, "H3": 0.15, "H4": 0.1, "H5": 0.14, "H6": 0.01, "H7": 0.03, "H8": 0.06, "H9": 0.12}, "mean_basin_volumes_Å3": {"C": 9.7, "H": 6.1, "O": 15.7, "N": 11.1, "I": 50.9, "Br": 32.9, "Cl": 29.0}}, "ground_state": {"method": "r²SCAN+rVV10", "program": "our DFT code", "energy_above_hull_meV_per_atom": 277, "magnetic_order": "none"}, "notes_on_the_results": {"notes": ["The remaining notes are on the crystal's structure and ground state.", "Its volume ends 6% smaller than in the measured structure from which it began. The calculation leaves out thermal and zero-point expansion.", "In our tests on crystals of molecules, so narrow a gap in r²SCAN+rVV10 was typically 25 to 40% narrower than HSE06's, which may itself be too narrow."]}, "run_times": {"this_property": ["Our DFT code, r²SCAN+rVV10 single point with Bader charges (50 atoms, 72 k-points): 37 s on 16 vCPUs (AMD EPYC)."]}}